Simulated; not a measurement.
{"formula": "NdFeO3", "space_group": "Pnma", "property": "the band gap in the modified Becke–Johnson potential, a semilocal stand-in for a hybrid", "method": {"name": "the mBJ potential, starting from the crystal as relaxed in r²SCAN+U (U = 2.5 eV on Fe)", "program": "VASP 6.6.1", "run_in": "mBJ", "in_general": "Tran and Blaha's potential (2009) is made for gaps. It is self-consistent on the ground state's structure and magnetic order, without spin–orbit coupling. In our tests against measured gaps, it erred by 0.2 eV without bias for 29 common s–p semiconductors, where r²SCAN was 0.55 too low. mBJ averaged 0.7 too low for wide-gap insulators, 0.4 for empty d shells and 1.3 for copper(I). Open d shells can be far off. VASP gives the potential and its levels, and our own scripts find the band edges.", "caveats": ["The authors of mBJ fitted its two parameters to the measured band gaps of 23 solids, and this crystal may have been among them.", "Our PAW files hold the 4f electrons of Nd in the core, as those of a trivalent ion, so its 4f moments and levels are left out unless a method treats that shell by name."]}, "values": {"band_gap_in_mBJ_in_eV": 2.61, "excess_of_the_least_direct_gap_over_the_band_gap_in_mBJ_in_eV": 0}, "structure": {"cell": {"a": 5.62, "b": 7.786, "c": 5.458}, "sites": [["Nd", "4c", 0.0526, 0.25, 0.4872], ["Fe", "4a", 0, 0, 0], ["O", "4c", 0.4758, 0.25, 0.5879], ["O", "8d", 0.2065, 0.5468, 0.7064]], "relaxed_in": "r²SCAN+U (U = 2.5 eV on Fe)", "starting_structure": "a measured one from the Crystallography Open Database"}, "notes_on_the_results": {"notes": ["Band gap in mBJ, by VASP, on the structure and in the magnetic order that r²SCAN+U gave: 2.61 eV, direct, at the zone-boundary point k = (0, 0.5, 0.5). Here k is in the reciprocal axes of the conventional cell.", "The potential's strength c, which follows from the cell's mean of |∇ρ|/ρ, is 1.40. Becke and Johnson's own potential has c = 1.", "Band gap in r²SCAN+U itself, by our DFT code in the ground state: 2.69 eV, direct, at the zone-boundary point k = (0, 0.5, 0.5).", "Moments within atomic spheres in mBJ: Fe 3.94 μB (r²SCAN+U has 3.93)."]}, "run_times": {"this_calculation": ["VASP, mBJ ground state and band-edge search, including its r²SCAN start (20 atoms, 36 k-points, spin-polarised): 55 min on 16 vCPUs (AMD EPYC)."]}}